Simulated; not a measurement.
{"formula": "Hf2TiNi9", "space_group": "P4/mmm", "property": "optical response and colour of a metal", "method": {"name": "r²SCAN", "program": "dft", "known_error": "In our tests on 21 metals, its reflectance near 633 nm missed the measured one by 4 percentage points in the median, but by 19 to 28 in copper, TiN and AuAl₂, and in an earlier test by 38 in VN."}, "notes": ["The spectrum is that of independent particles, without local fields or spin–orbit coupling. The free electrons' damping isn't calculated, but taken as 0.1 eV. The transitions between bands are smeared by 0.1 eV, and their lifetimes, which would smooth peaks and dips, are left out.", "A reflectance is a flat surface's at normal incidence, and the colour is that of its mirror reflection in daylight. They and ε are means over polarisations. The film is free-standing and has that mean ε, and the sunlight is AM1.5G. The sphere is far smaller than the wavelength, and a value for a range is a mean over photon energy. The dip is the lowest clear local minimum from 390 to 750 nm, and its place is only rough.", "The lowest plasmon is taken as the first energy at which ε₁ rises through zero with an ε₂ under 2, or under 5 if that zero is sharp. The strongest peak of energy loss can lie far higher. Over 8 eV ε₁ often grazes zero, so the plasmon can be many eV wide, and another zero could have counted. Its energy hasn't been tested against measurement."], "values": {"unscreened_plasma_energy_of_free_electrons_eV": 2.16, "least_unscreened_plasma_energy_over_polarisations_eV": 1.74, "polarisation_of_plasmon_and_onset": "across c", "lowest_plasmon_eV": 15.34, "interband_onset_eV": null, "reflectance_percent": {"450 nm": 62, "550 nm": 64, "633 nm": 65, "650 nm": 64}, "permittivity_at_633_nm": {"ε1": 13, "ε2": 53}, "dip_in_reflectance": {"wavelength_nm": 480, "reflectance_percent": 60}, "interband_ε2": {"0.5 eV": 9.2, "0.75 eV": 8.2, "1 eV": 15, "1.25 eV": 30, "1.5 eV": 43, "2 eV": 52, "3 eV": 27, "5 eV": 7.2}, "colour_CIELAB": {"L*": 84, "a*": 1, "b*": 2, "C*": 3}, "sunlight_absorbed_by_an_opaque_piece_percent": 39, "daylight_through_a_10_nm_film_percent": 10, "width_of_hyperbolic_range_eV": 0.0, "absorption_of_a_small_sphere_in_water_um2_per_um3": {"400 to 700 nm": 7.6, "700 to 1350 nm": 1.6}, "mean_interband_ε2_from_800_to_2500_nm": 21}, "structure": {"cell": {"a": 3.659, "c": 10.938}, "sites": [["Hf", "2g", 0, 0, 0.3294], ["Ti", "1a", 0, 0, 0], ["Ni", "1c", 0.5, 0.5, 0], ["Ni", "2e", 0, 0.5, 0.5], ["Ni", "2h", 0.5, 0.5, 0.3295], ["Ni", "4i", 0, 0.5, 0.1582]], "relaxed_in": "r²SCAN", "starting_structure": "a calculated one from the Alexandria database"}, "ground_state": {"method": "r²SCAN", "program": "dft", "energy_above_hull_meV_per_atom": 33, "magnetic_order": "none"}, "notes_on_the_results": {"notes": ["The free electrons' plasma energy is 2.16 eV (2.3 across c and 1.7 along c). The plasmon is given for light polarised across c, where the crystal conducts best. That polarisation's ε₁ first rises through zero at 0.35 eV, but with an ε₂ of 19 that is too damped to count as a plasmon. The lowest zero that is sharp, or has little loss, is the plasmon at 15.34 eV.", "Up to 8 eV, the mean ε₂ of the transitions between bands has a local peak of 52 at 1.9 eV. For light polarised across c, the ε₂ of the transitions between bands is already over 1 at 0.3 eV, the lowest energy that is looked at, so no onset is given. A clear window, in which it stays under 1 just above the plasmon, is looked for only where the plasmon lies under 5 eV.", "The absorption of a small sphere of it in water has no strong, clear peak between 0.5 and 5 eV, but rises to 71 μm² per μm³ by 5 eV. The sphere's plasmon needs ε₁ near −3.5 and a small ε₂.", "From 2.15 eV to 2.45 eV, ε₁ is negative for one polarisation and positive for another, and that is the widest of several such stretches. But to count as hyperbolic it has to be larger in size than ε₂ in both, and no such range is 0.05 eV wide. Within that stretch it comes nearest at 2.28 eV, where ε is −3.8 + 36i across c and 3.5 + 36i along c."]}, "run_times": {"this_property": ["r²SCAN single point with independent-particle optics (12 atoms, 392 k-points, 223 bands, k·p interpolation between the k-points): 6.0 min on 4 vCPUs (AMD EPYC)."]}}